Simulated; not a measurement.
{"series": "Capture at the levels of Ir_In in zinc-blende InP", "what_changes": "the charge", "about": "These values are gathered from the members' own records, and the series may have further members that aren't given here. A pair of members is compared in the methods that have both. The methods disagree on it if two put it in opposite orders, each by more than any stated margin, and it's otherwise too close to tell if one is within that margin. Signs are counted likewise. A percentage is null where the mean size is within the margin. Agreement between methods doesn't show that they're right.", "quantities": [{"quantity": "the level above the valence band, in eV", "methods_and_checks": ["DFT, in supercells of 120 to 224 sites, with the screened hybrid HSE06, r²SCAN with 1/ε∞ of exact exchange (DD-r²SCAN), the middle-range hybrid HISS and plain r²SCAN. Each has its own band edges and its own curves, along the line between the two charges' minima. A small v is a vacancy. HSE06's levels passed their lab check, missing 55 measured ones, mostly in Si, Ge and GaN, by 0.13 eV on average (10% of the gap), while HISS's and r²SCAN's failed it. HSE06's differences within a host missed by 0.14 eV, nearly their own mean size, its only three in oxides were about 0.4 eV too shallow, and no gate oxide or silicon nitride was checked."], "members": [{"member": "(+2/+1)", "DD-r²SCAN": 0.35, "HISS": 0.35, "r²SCAN": 0.19}, {"member": "(+1/0)", "note": "Its own record has further notes.", "HSE06": 0.7, "HISS": 0.75, "r²SCAN": 0.57}, {"member": "(0/-1)", "note": "Its own record has further notes.", "HSE06": 1.03, "HISS": 1.09, "r²SCAN": 0.86}]}, {"quantity": "the mean of the two charges' relaxation energies, in eV", "methods_and_checks": ["DFT, in supercells of 120 to 224 sites, with the screened hybrid HSE06, r²SCAN with 1/ε∞ of exact exchange (DD-r²SCAN), the middle-range hybrid HISS and plain r²SCAN. Each has its own band edges and its own curves, along the line between the two charges' minima. A small v is a vacancy. These missed their lab check: 20 in HSE06, mostly in GaN, were too large by 0.17 eV on average (53% of their mean), as an offset and not a factor, though changes within a host were good to 28%."], "members": [{"member": "(+2/+1)", "HSE06": 0.18, "HISS": 0.22, "r²SCAN": 0.15}, {"member": "(+1/0)", "note": "Its own record has further notes.", "HSE06": 0.18, "HISS": 0.21, "r²SCAN": 0.14}, {"member": "(0/-1)", "note": "Its own record has further notes.", "DD-r²SCAN": 0.16, "HISS": 0.2, "r²SCAN": 0.14}]}, {"quantity": "the classical barrier to capturing an electron, in eV, where the level is in the gap and the curves give one under 2.5", "methods_and_checks": ["DFT, in supercells of 120 to 224 sites, with the screened hybrid HSE06, r²SCAN with 1/ε∞ of exact exchange (DD-r²SCAN), the middle-range hybrid HISS and plain r²SCAN. Each has its own band edges and its own curves, along the line between the two charges' minima. A small v is a vacancy. These missed their lab check: half of 16 in HSE06 were 0.12 to 2.3 eV where the measured activation energy is under 0.09, so a high one doesn't show that the real capture is slow."], "members": [{"member": "(+2/+1)", "note": "HSE06's, DD-r²SCAN's, HISS's and r²SCAN's rest on an extended curve."}, {"member": "(+1/0)", "note": "Its own record has further notes. HSE06's, DD-r²SCAN's, HISS's and r²SCAN's rest on an extended curve."}, {"member": "(0/-1)", "note": "Its own record has further notes.", "HSE06": 0.03, "r²SCAN": 0.0}]}, {"quantity": "the classical barrier to capturing a hole, in eV, where the level is in the gap and the curves give one under 2.5", "methods_and_checks": ["DFT, in supercells of 120 to 224 sites, with the screened hybrid HSE06, r²SCAN with 1/ε∞ of exact exchange (DD-r²SCAN), the middle-range hybrid HISS and plain r²SCAN. Each has its own band edges and its own curves, along the line between the two charges' minima. A small v is a vacancy. These missed their lab check: half of 16 in HSE06 were 0.12 to 2.3 eV where the measured activation energy is under 0.09, so a high one doesn't show that the real capture is slow."], "members": [{"member": "(+2/+1)", "HSE06": 0.03, "DD-r²SCAN": 0.06, "HISS": 0.03, "r²SCAN": 0.0}, {"member": "(+1/0)", "note": "Its own record has further notes. HSE06's, DD-r²SCAN's, HISS's and r²SCAN's rest on an extended curve."}, {"member": "(0/-1)", "note": "Its own record has further notes. HSE06's, DD-r²SCAN's, HISS's and r²SCAN's rest on an extended curve."}]}]}